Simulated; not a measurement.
{"formula": "V2AuSn", "space_group": "I4/mmm", "property": "altermagnetism and spin splitting", "method": {"name": "r²SCAN", "program": "dft", "known_error": "Its classing of a given order agreed with a second analysis for all 137 antiferromagnets in our tests, so it is as sure as the calculated order and structure."}, "notes": ["In the calculated order, spins are opposed in all of the V–V pairs at 2.84 Å and in none at 4.01 Å. The real crystal's pattern can be another.", "The values leave out spin–orbit coupling.", "The remaining notes are on the crystal's structure and ground state.", "r²SCAN can give a metal moments that are too large, or that the real one lacks, and can choose the wrong order.", "r²SCAN's large moments on V made several metals' volumes over 5% too large in our tests."], "structure": {"cell": {"a": 4.013, "c": 8.379}, "sites": [["V", "4d", 0, 0.5, 0.25], ["Au", "2a", 0, 0, 0], ["Sn", "2b", 0, 0, 0.5]], "relaxed_in": "r²SCAN", "starting_structure": "a calculated one from the Alexandria database"}, "values": {"is_altermagnet": false, "largest_spin_moment_within_a_sphere_μB": 2.09}, "ground_state": {"method": "r²SCAN", "program": "dft", "energy_above_hull_meV_per_atom": 0, "magnetic_order": "antiferromagnetic"}, "notes_on_the_results": {"notes": ["It isn't an altermagnet, since an inversion takes one spin's atoms to the other's, which makes the two spins' bands the same at every k-point. None of the orders that were searched is one."]}}